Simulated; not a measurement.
{"formula": "RbSn2(AsO4)3", "space_group": "R-3c", "property": "band gap", "method": {"name": "HSE06, without phonons or spin–orbit coupling, but for the values that name the coupling", "program": "dft", "known_error": "In our tests on crystals other than halides to which it gave 4 to 6 eV, HSE06 missed 14 measured band gaps by 0.4 eV on average, nearly always too narrow, and 28 edges of absorption by as much, either way."}, "notes": ["The change that spin–orbit coupling makes to the gap is from HSE06 made self-consistent with it."], "caution": "The crystal's structure or ground state is in some doubt; see the notes after the results.", "values": {"band_gap_eV": 4.22, "gap_type": "direct", "valence_top_at": "Γ", "conduction_bottom_at": "Γ", "least_direct_gap_eV": 4.22, "band_gap_with_spin_orbit_eV": 4.22, "least_direct_gap_with_spin_orbit_eV": 4.22}, "structure": {"cell": {"a": 8.787, "c": 24.876}, "sites": [["Rb", "6b", 0, 0, 0], ["Sn", "12c", 0, 0, 0.1512], ["As", "18e", 0.2797, 0, 0.25], ["O", "36f", 0.0344, 0.1929, 0.9012], ["O", "36f", 0.0754, 0.2183, 0.1968]], "relaxed_in": "r²SCAN", "starting_structure": "a calculated one from the Materials Cloud three-dimensional crystals database, as copied in the data set Massive Atomic Diversity"}, "ground_state": {"method": "r²SCAN", "program": "dft", "energy_above_hull_meV_per_atom": 11, "band_gap_eV": 3.05, "band_gap_with_spin_orbit_eV": 3.05, "magnetic_order": "none"}, "notes_on_the_results": {"notes": ["The remaining notes are on the crystal's structure and ground state.", "The crystal lies 11 meV per atom above another structure of this formula, one built by analogy with a form of RbSn₂P₃O₁₂, in space group R-3."]}, "run_times": {"this_property": ["HSE06 single point with band energies (36 atoms, 16 k-points, bands at 2 k-points): 30 s on 16 vCPUs (AMD EPYC).", "HSE06 single point (36 atoms, 2×2×2 k-mesh): 14 s on 16 vCPUs (AMD EPYC).", "HSE06+SOC single point (36 atoms, 2×2×2 k-mesh): 49 s on 32 vCPUs (AMD EPYC).", "Together these used 38 vCPU-minutes."]}}